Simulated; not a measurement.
{"formula": "CaLa2B10O19", "space_group": "C2", "property": "Raman spectrum", "method": {"name": "harmonic modes at Γ, from force constants, Born charges and Raman tensors by perturbation theory in r²SCAN, with Placzek's formula for a powder's areas at 532 nm and 300 K, off resonance", "program": "The DFT code, with our own scripts for the modes, their symmetries and their areas", "known_error": "In our tests on 40 insulators, half of 110 measured Raman lines were met within 1.4%, and nine in ten within 7%; the line of largest area was the one that is measured strongest in 8 of 10 crystals (whose spectra we took from memory), and no efficiency was set against a measured one."}, "notes": ["Strongest means of largest area. Widths aren't calculated, and a narrow line may stand taller.", "Only a few kinds of bond are examined in naming a mode's motion, so it may also stretch others.", "Stability away from Γ wasn't calculated.", "The remaining notes are on the crystal's structure and ground state.", "The gap in r²SCAN is typically 20 to 30% too narrow, by our tests."], "caution": "Some of these results are doubtful; see the notes after them.", "structure": {"cell": {"a": 11.046, "b": 6.572, "c": 9.118, "beta": 91.44}, "sites": [["Ca", "2a", 0, -0.0035, 0], ["La", "4c", 0.1625, 0.184, 0.6417], ["B", "4c", 0.0384, 0.5083, 0.3383], ["B", "4c", 0.0663, 0.877, 0.3735], ["B", "4c", 0.1151, 0.7452, 0.7706], ["B", "4c", 0.1726, 0.1973, 0.2916], ["B", "4c", 0.2325, 0.2059, 0.0285], ["O", "2b", 0, 0.9503, 0.5], ["O", "4c", 0.0164, 0.8937, 0.7539], ["O", "4c", 0.0708, 0.3088, 0.366], ["O", "4c", 0.0728, 0.5389, 0.7231], ["O", "4c", 0.1104, 0.6629, 0.3872], ["O", "4c", 0.1451, 0.1838, 0.1354], ["O", "4c", 0.1488, 0.7398, 0.9273], ["O", "4c", 0.1772, 0.997, 0.363], ["O", "4c", 0.1943, 0.1853, 0.8886], ["O", "4c", 0.2164, 0.8092, 0.6809]], "relaxed_in": "r²SCAN", "starting_structure": "a measured one from the Crystallography Open Database"}, "values": {"lines_allowed_by_symmetry": 93, "strongest_line_cm-1": 119, "strongest_line_percent_of_area": 8, "strongest_line_efficiency_1e-9_per_cm_per_sr": 7.6, "total_efficiency_1e-9_per_cm_per_sr": 96, "lines": [{"frequency_cm-1": 76, "symmetry": "B", "area_percent_of_strongest": 71, "kinetic_energy_and_motion": "La 48%, O 39%"}, {"frequency_cm-1": 89, "symmetry": "A", "area_percent_of_strongest": 29, "kinetic_energy_and_motion": "La 59%, O 28%"}, {"frequency_cm-1": 119, "symmetry": "A", "area_percent_of_strongest": 100, "kinetic_energy_and_motion": "La 64%, O 21%"}, {"frequency_cm-1": 124, "symmetry": "B", "area_percent_of_strongest": 13, "kinetic_energy_and_motion": "O 64%, La 23%"}, {"frequency_cm-1": 128, "symmetry": "A", "area_percent_of_strongest": 19, "kinetic_energy_and_motion": "O 53%, La 30%"}, {"frequency_cm-1": 137, "symmetry": "B", "area_percent_of_strongest": 19, "kinetic_energy_and_motion": "O 47%, Ca 24%, La 22%"}, {"frequency_cm-1": 139, "symmetry": "A", "area_percent_of_strongest": 6, "kinetic_energy_and_motion": "La 55%, Ca 23%, O 18%"}, {"frequency_cm-1": 144, "symmetry": "B", "area_percent_of_strongest": 10, "kinetic_energy_and_motion": "O 45%, La 41%"}, {"frequency_cm-1": 163, "symmetry": "B", "area_percent_of_strongest": 7, "kinetic_energy_and_motion": "O 52%, La 38%"}, {"frequency_cm-1": 165, "symmetry": "B", "area_percent_of_strongest": 11, "kinetic_energy_and_motion": "O 48%, La 33%"}, {"frequency_cm-1": 166, "symmetry": "A", "area_percent_of_strongest": 44, "kinetic_energy_and_motion": "O 69%, La 20%"}, {"frequency_cm-1": 173, "symmetry": "A", "area_percent_of_strongest": 32, "kinetic_energy_and_motion": "O 67%, La 15%"}, {"frequency_cm-1": 187, "symmetry": "B", "area_percent_of_strongest": 18, "kinetic_energy_and_motion": "O 82%"}, {"frequency_cm-1": 195, "symmetry": "A", "area_percent_of_strongest": 12, "kinetic_energy_and_motion": "O 78%"}, {"frequency_cm-1": 199, "symmetry": "A", "area_percent_of_strongest": 24, "kinetic_energy_and_motion": "O 68%, Ca 25%"}, {"frequency_cm-1": 214, "symmetry": "B", "area_percent_of_strongest": 4, "kinetic_energy_and_motion": "O 88%"}, {"frequency_cm-1": 220, "symmetry": "B", "area_percent_of_strongest": 6, "kinetic_energy_and_motion": "Ca 41%, O 39%"}, {"frequency_cm-1": 223, "symmetry": "A", "area_percent_of_strongest": 6, "kinetic_energy_and_motion": "O 86%"}, {"frequency_cm-1": 236, "symmetry": "A", "area_percent_of_strongest": 24, "kinetic_energy_and_motion": "O 72%"}, {"frequency_cm-1": 255, "symmetry": "A", "area_percent_of_strongest": 12, "kinetic_energy_and_motion": "O 89%"}, {"frequency_cm-1": 258, "symmetry": "B", "area_percent_of_strongest": 8, "kinetic_energy_and_motion": "O 86%"}, {"frequency_cm-1": 272, "symmetry": "B", "area_percent_of_strongest": 1, "kinetic_energy_and_motion": "Ca 67%, O 28%"}, {"frequency_cm-1": 300, "symmetry": "B", "area_percent_of_strongest": 11, "kinetic_energy_and_motion": "O 86%"}, {"frequency_cm-1": 303, "symmetry": "B", "area_percent_of_strongest": 21, "kinetic_energy_and_motion": "O 85%"}, {"frequency_cm-1": 319, "symmetry": "A", "area_percent_of_strongest": 35, "kinetic_energy_and_motion": "O 88%"}, {"frequency_cm-1": 368, "symmetry": "A", "area_percent_of_strongest": 18, "kinetic_energy_and_motion": "O 84%"}, {"frequency_cm-1": 374, "symmetry": "B", "area_percent_of_strongest": 6, "kinetic_energy_and_motion": "O 84%"}, {"frequency_cm-1": 376, "symmetry": "A", "area_percent_of_strongest": 17, "kinetic_energy_and_motion": "O 91%"}, {"frequency_cm-1": 380, "symmetry": "B", "area_percent_of_strongest": 2, "kinetic_energy_and_motion": "O 88%"}, {"frequency_cm-1": 396, "symmetry": "A", "area_percent_of_strongest": 12, "kinetic_energy_and_motion": "O 88%"}, {"frequency_cm-1": 397, "symmetry": "B", "area_percent_of_strongest": 10, "kinetic_energy_and_motion": "O 84%"}, {"frequency_cm-1": 408, "symmetry": "A", "area_percent_of_strongest": 24, "kinetic_energy_and_motion": "O 91%"}, {"frequency_cm-1": 427, "symmetry": "B", "area_percent_of_strongest": 6, "kinetic_energy_and_motion": "O 90%"}, {"frequency_cm-1": 435, "symmetry": "B", "area_percent_of_strongest": 6, "kinetic_energy_and_motion": "O 86%"}, {"frequency_cm-1": 448, "symmetry": "A", "area_percent_of_strongest": 34, "kinetic_energy_and_motion": "O 88%"}, {"frequency_cm-1": 481, "symmetry": "A", "area_percent_of_strongest": 9, "kinetic_energy_and_motion": "O 88%"}, {"frequency_cm-1": 484, "symmetry": "B", "area_percent_of_strongest": 8, "kinetic_energy_and_motion": "O 86%"}, {"frequency_cm-1": 502, "symmetry": "A", "area_percent_of_strongest": 20, "kinetic_energy_and_motion": "O 86%"}, {"frequency_cm-1": 522, "symmetry": "A", "area_percent_of_strongest": 21, "kinetic_energy_and_motion": "O 90%"}, {"frequency_cm-1": 523, "symmetry": "B", "area_percent_of_strongest": "<1", "kinetic_energy_and_motion": "O 79%, B 19%"}, {"frequency_cm-1": 552, "symmetry": "B", "area_percent_of_strongest": 4, "kinetic_energy_and_motion": "O 82%, B 17%"}, {"frequency_cm-1": 555, "symmetry": "A", "area_percent_of_strongest": 4, "kinetic_energy_and_motion": "O 75%, B 24%"}, {"frequency_cm-1": 580, "symmetry": "B", "area_percent_of_strongest": 9, "kinetic_energy_and_motion": "O 63%, B 37%"}, {"frequency_cm-1": 594, "symmetry": "A", "area_percent_of_strongest": 5, "kinetic_energy_and_motion": "O 70%, B 30%"}, {"frequency_cm-1": 602, "symmetry": "A", "area_percent_of_strongest": 15, "kinetic_energy_and_motion": "O 69%, B 31%"}, {"frequency_cm-1": 603, "symmetry": "B", "area_percent_of_strongest": 6, "kinetic_energy_and_motion": "O 73%, B 27%"}, {"frequency_cm-1": 618, "symmetry": "B", "area_percent_of_strongest": 1, "kinetic_energy_and_motion": "O 72%, B 28%"}, {"frequency_cm-1": 627, "symmetry": "A", "area_percent_of_strongest": 5, "kinetic_energy_and_motion": "O 66%, B 34%"}, {"frequency_cm-1": 645, "symmetry": "B", "area_percent_of_strongest": "<1", "kinetic_energy_and_motion": "O 68%, B 32%"}, {"frequency_cm-1": 654, "symmetry": "A", "area_percent_of_strongest": "<1", "kinetic_energy_and_motion": "O 54%, B 46%"}, {"frequency_cm-1": 663, "symmetry": "B", "area_percent_of_strongest": "<1", "kinetic_energy_and_motion": "O 71%, B 29%"}, {"frequency_cm-1": 673, "symmetry": "A", "area_percent_of_strongest": 2, "kinetic_energy_and_motion": "B 51%, O 49%"}, {"frequency_cm-1": 708, "symmetry": "B", "area_percent_of_strongest": "<1", "kinetic_energy_and_motion": "B 66%, O 34%"}, {"frequency_cm-1": 717, "symmetry": "B", "area_percent_of_strongest": 6, "kinetic_energy_and_motion": "B 67%, O 33%"}, {"frequency_cm-1": 719, "symmetry": "A", "area_percent_of_strongest": 23, "kinetic_energy_and_motion": "O 67%, B 33%"}, {"frequency_cm-1": 736, "symmetry": "A", "area_percent_of_strongest": 5, "kinetic_energy_and_motion": "O 56%, B 44%"}, {"frequency_cm-1": 742, "symmetry": "B", "area_percent_of_strongest": 10, "kinetic_energy_and_motion": "O 75%, B 25%"}, {"frequency_cm-1": 755, "symmetry": "B", "area_percent_of_strongest": 4, "kinetic_energy_and_motion": "O 90%"}, {"frequency_cm-1": 758, "symmetry": "A", "area_percent_of_strongest": 28, "kinetic_energy_and_motion": "O 82%, B 18%"}, {"frequency_cm-1": 781, "symmetry": "A", "area_percent_of_strongest": 9, "kinetic_energy_and_motion": "O 75%, B 25%"}, {"frequency_cm-1": 816, "symmetry": "B", "area_percent_of_strongest": 2, "kinetic_energy_and_motion": "O 56%, B 44%; stretches B–O"}, {"frequency_cm-1": 818, "symmetry": "B", "area_percent_of_strongest": 5, "kinetic_energy_and_motion": "O 69%, B 31%"}, {"frequency_cm-1": 829, "symmetry": "A", "area_percent_of_strongest": 18, "kinetic_energy_and_motion": "O 69%, B 31%"}, {"frequency_cm-1": 846, "symmetry": "A", "area_percent_of_strongest": 26, "kinetic_energy_and_motion": "B 56%, O 44%; stretches B–O"}, {"frequency_cm-1": 854, "symmetry": "B", "area_percent_of_strongest": 8, "kinetic_energy_and_motion": "B 51%, O 49%; stretches B–O"}, {"frequency_cm-1": 897, "symmetry": "A", "area_percent_of_strongest": 25, "kinetic_energy_and_motion": "B 53%, O 47%; stretches B–O"}, {"frequency_cm-1": 906, "symmetry": "B", "area_percent_of_strongest": 2, "kinetic_energy_and_motion": "B 57%, O 43%; stretches B–O"}, {"frequency_cm-1": 913, "symmetry": "A", "area_percent_of_strongest": 5, "kinetic_energy_and_motion": "B 54%, O 46%; stretches B–O"}, {"frequency_cm-1": 916, "symmetry": "B", "area_percent_of_strongest": 3, "kinetic_energy_and_motion": "O 51%, B 49%; stretches B–O"}, {"frequency_cm-1": 932, "symmetry": "B", "area_percent_of_strongest": 2, "kinetic_energy_and_motion": "B 50%, O 50%; stretches B–O"}, {"frequency_cm-1": 932, "symmetry": "A", "area_percent_of_strongest": 6, "kinetic_energy_and_motion": "B 61%, O 38%; stretches B–O"}, {"frequency_cm-1": 953, "symmetry": "B", "area_percent_of_strongest": 5, "kinetic_energy_and_motion": "B 53%, O 47%; stretches B–O"}, {"frequency_cm-1": 958, "symmetry": "A", "area_percent_of_strongest": 14, "kinetic_energy_and_motion": "B 52%, O 48%; stretches B–O"}, {"frequency_cm-1": 972, "symmetry": "A", "area_percent_of_strongest": 8, "kinetic_energy_and_motion": "B 55%, O 45%; stretches B–O"}, {"frequency_cm-1": 973, "symmetry": "B", "area_percent_of_strongest": 2, "kinetic_energy_and_motion": "B 54%, O 46%; stretches B–O"}, {"frequency_cm-1": 1005, "symmetry": "B", "area_percent_of_strongest": 4, "kinetic_energy_and_motion": "O 71%, B 29%; stretches B–O"}, {"frequency_cm-1": 1026, "symmetry": "A", "area_percent_of_strongest": 17, "kinetic_energy_and_motion": "B 59%, O 41%; stretches B–O"}, {"frequency_cm-1": 1058, "symmetry": "B", "area_percent_of_strongest": 3, "kinetic_energy_and_motion": "O 52%, B 48%; stretches B–O"}, {"frequency_cm-1": 1071, "symmetry": "A", "area_percent_of_strongest": 8, "kinetic_energy_and_motion": "B 64%, O 36%; stretches B–O"}, {"frequency_cm-1": 1098, "symmetry": "A", "area_percent_of_strongest": 23, "kinetic_energy_and_motion": "B 57%, O 43%; stretches B–O"}, {"frequency_cm-1": 1102, "symmetry": "B", "area_percent_of_strongest": 8, "kinetic_energy_and_motion": "B 56%, O 44%; stretches B–O"}, {"frequency_cm-1": 1116, "symmetry": "A", "area_percent_of_strongest": 18, "kinetic_energy_and_motion": "B 62%, O 38%; stretches B–O"}, {"frequency_cm-1": 1116, "symmetry": "B", "area_percent_of_strongest": 16, "kinetic_energy_and_motion": "B 64%, O 36%; stretches B–O"}, {"frequency_cm-1": 1126, "symmetry": "B", "area_percent_of_strongest": 19, "kinetic_energy_and_motion": "B 55%, O 45%; stretches B–O"}, {"frequency_cm-1": 1146, "symmetry": "A", "area_percent_of_strongest": 61, "kinetic_energy_and_motion": "B 55%, O 45%; stretches B–O"}, {"frequency_cm-1": 1252, "symmetry": "A", "area_percent_of_strongest": 5, "kinetic_energy_and_motion": "B 72%, O 28%; stretches B–O"}, {"frequency_cm-1": 1265, "symmetry": "B", "area_percent_of_strongest": 2, "kinetic_energy_and_motion": "B 74%, O 26%; stretches B–O"}, {"frequency_cm-1": 1352, "symmetry": "B", "area_percent_of_strongest": 2, "kinetic_energy_and_motion": "B 71%, O 29%; stretches B–O"}, {"frequency_cm-1": 1363, "symmetry": "A", "area_percent_of_strongest": 14, "kinetic_energy_and_motion": "B 72%, O 27%; stretches B–O"}, {"frequency_cm-1": 1382, "symmetry": "A", "area_percent_of_strongest": 22, "kinetic_energy_and_motion": "B 74%, O 26%; stretches B–O"}, {"frequency_cm-1": 1406, "symmetry": "B", "area_percent_of_strongest": 2, "kinetic_energy_and_motion": "B 73%, O 27%; stretches B–O"}, {"frequency_cm-1": 1424, "symmetry": "A", "area_percent_of_strongest": 21, "kinetic_energy_and_motion": "B 70%, O 30%; stretches B–O"}, {"frequency_cm-1": 1449, "symmetry": "B", "area_percent_of_strongest": 5, "kinetic_energy_and_motion": "B 72%, O 28%; stretches B–O"}], "optical_modes_by_where_symmetry_allows_them": {"Raman and infrared": "46A + 47B"}, "mean_electronic_permittivity": 2.96}, "ground_state": {"method": "r²SCAN", "program": "dft", "energy_above_hull_meV_per_atom": 0, "magnetic_order": "none"}, "notes_on_the_results": {"notes": ["The line at 76 cm⁻¹ is 71% as strong as the strongest, so the calculation's error could make them change places.", "In the vibration at 119 cm⁻¹, with the largest move of an atom taken as 0.1 Å, the first-order changes of length include −0.07 to +0.09 Å for La–O (2.27 to 2.72 Å long, and changing most at 2.65) and −0.04 to +0.03 Å for Ca–O (2.35 to 2.70 Å long, and changing most at 2.35).", "Polar modes are given at their transverse frequencies, with only the Raman area that is scattered within about 15 cm⁻¹ of those. Their longitudinal and oblique waves scatter at other frequencies, up to 1520 cm⁻¹, and are left out of the lines, the total and the shares."]}, "run_times": {"this_property": ["r²SCAN DFPT Γ-point phonons, permittivity and Born charges with their ground state (32 atoms, 36 k-points, further k-points of its own for the field's response): 85 s on 16 vCPUs (AMD EPYC).", "r²SCAN DFPT Raman tensors and χ⁽²⁾ with their ground state (32 atoms, 18 k-points, further k-points of its own for the field's response): 69 s on 16 vCPUs (AMD EPYC).", "Together these used 41 vCPU-minutes."]}}